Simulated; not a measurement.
{"formula": "Li4Sc3AlSe8", "space_group": "R-3m", "property": "band gap", "method": {"name": "HSE06, without phonons or spin–orbit coupling, but for the values that name the coupling", "program": "dft", "known_error": "In our tests on 150 semiconductors to which it gave 1 to 4 eV, HSE06 missed the measured gap by 0.3 eV on average, and was up to about 1 eV too narrow in ionic ones."}, "notes": ["Whether the gap is direct is left open, since the calculated cell is nearly 4 copies of a smaller one, whose bands it folds together.", "The change that spin–orbit coupling makes to the gap is from HSE06 made self-consistent with it.", "In our tests on 16 gaps under 4 eV, HSE06 with the coupling was 0.2 eV narrower than measured on average, and it can be 1 eV narrower in an ionic crystal."], "values": {"band_gap_eV": 1.61, "gap_type": null, "least_direct_gap_eV": null, "band_gap_with_spin_orbit_eV": 1.46}, "structure": {"cell": {"a": 7.648, "c": 19.156}, "sites": [["Li", "3a", 0, 0, 0], ["Li", "9e", 0.5, 0, 0], ["Sc", "9d", 0.5, 0, 0.5], ["Al", "3b", 0, 0, 0.5], ["Se", "6c", 0, 0, 0.2472], ["Se", "18h", 0.1607, 0.8393, 0.5786]], "relaxed_in": "r²SCAN", "starting_structure": "a calculated one from the Alexandria database"}, "ground_state": {"method": "r²SCAN", "program": "dft", "energy_above_hull_meV_per_atom": 41, "band_gap_eV": 1.23, "magnetic_order": "none"}, "run_times": {"this_property": ["HSE06 single point (16 atoms, 4×4×4 k-mesh): 31 s on 16 vCPUs (Intel Xeon).", "r²SCAN+SOC single point with band energies (16 atoms, 25 k-points, with a search for the band edges over many further k-points): 22 s on 16 vCPUs (Intel Xeon).", "HSE06 single point with band energies (16 atoms, 3×3×3 k-mesh, bands at 1 k-point): 10 s on 16 vCPUs (Intel Xeon).", "HSE06+SOC single point (16 atoms, 3×3×3 k-mesh): 3.3 min on 16 vCPUs (Intel Xeon).", "Together these used 70 vCPU-minutes."]}}